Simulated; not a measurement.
{"formula": "BaSrMgP2", "space_group": "Cmc2_1", "property": "electronic permittivity and Born charges", "method": {"name": "HSE06 perturbation theory, with the ions held, on the structure from r²SCAN+rVV10", "program": "dft", "known_error": "In our tests of HSE06 on 19 crystals without moments, the electronic permittivity was typically 2% from the measured one, and at worst 35% too low."}, "notes": ["The indices and the reflectance, at normal incidence, hold well below the gap and above the vibrations, and the polarisability is by Clausius and Mossotti's relation. A single permittivity is a mean over directions, and the single index and the reflectance follow from the mean electronic permittivity. The principal indices are listed lowest first, and the birefringence is their spread.", "Tensors have x along a and y in the plane of a and b, and a Born tensor is that of the atom at its site's listed position, with a row for each direction of the field. An element's sites are numbered in the structure's order.", "The structure's stability wasn't tested in HSE06.", "The remaining notes are on the crystal's structure and ground state.", "The gap in r²SCAN+rVV10 is typically 20 to 30% too narrow, by our tests."], "caution": "Some of these results are doubtful; see the notes after them.", "values": {"electronic_permittivity": 7.15, "refractive_index": 2.67, "principal_refractive_indices": [2.627, 2.695, 2.697], "birefringence": 0.069, "reflectance_below_the_gap": 0.208, "electronic_polarisability_Å3_per_formula_unit": 22.7, "electronic_permittivity_tensor": [[7.26, 0, 0], [0, 6.9, 0], [0, 0, 7.27]], "born_charges_e": [{"site": "Ba", "mean": 2.36, "tensor": [[2.42, 0, 0], [0, 1.83, -0.06], [0, -0.08, 2.83]]}, {"site": "Sr", "mean": 2.22, "tensor": [[2.23, 0, 0], [0, 2.59, -0.56], [0, -0.53, 1.84]]}, {"site": "Mg", "mean": 1.77, "tensor": [[2.0, 0, 0], [0, 1.56, -0.06], [0, 0.19, 1.77]]}, {"site": "P1", "mean": -3.14, "tensor": [[-3.38, 0, 0], [0, -3.08, -0.23], [0, -0.04, -2.95]]}, {"site": "P2", "mean": -3.22, "tensor": [[-3.27, 0, 0], [0, -2.9, 0.38], [0, 0.06, -3.5]]}]}, "structure": {"cell": {"a": 4.344, "b": 16.009, "c": 8.121}, "sites": [["Ba", "4a", 0, 0.054, 0], ["Sr", "4a", 0, 0.2009, 0.3403], ["Mg", "4a", 0, 0.4037, 0.1381], ["P", "4a", 0, 0.1785, 0.7039], ["P", "4a", 0, 0.4456, 0.8125]], "relaxed_in": "r²SCAN+rVV10", "starting_structure": "a calculated one, made by putting other elements into a structure from the Materials Project or the Crystallography Open Database and relaxing it with the learned potential PET-OMat"}, "ground_state": {"method": "r²SCAN+rVV10", "program": "dft", "energy_above_hull_meV_per_atom": 49, "magnetic_order": "none"}, "notes_on_the_results": {"notes": ["Where the gap without exact exchange is narrow or closed, as it is here, HSE06's electronic permittivity can be far off.", "The remaining notes are on the crystal's structure and ground state.", "The crystal lies 49 meV per atom above another structure of this formula, one from OQMD in space group Cmc2_1 too but with its atoms arranged differently."]}, "run_times": {"this_property": ["HSE06 single point (10 atoms, 24 k-points): 17 s on 16 vCPUs (Intel Xeon).", "HSE06 DFPT permittivity and Born charges with their ground state (10 atoms, 24 k-points, further k-points of its own for the field's response): 5.0 min on 16 vCPUs (Intel Xeon).", "Together these used 84 vCPU-minutes."]}}